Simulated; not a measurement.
{"formula": "PbCdO3", "space_group": "Pnma", "property": "band gap", "method": {"name": "HSE06, without phonons or spin–orbit coupling, but for the values that name the coupling", "program": "dft", "known_error": "In our tests on 31 oxides and halides of Zn, Cd, Ga, In, Ge, Sn or Sb, HSE06's gap was nearly always narrower than the measured one, by 0.55 eV on average."}, "notes": ["The change that spin–orbit coupling makes to the gap is from HSE06 made self-consistent with it."], "caution": "The crystal's structure or ground state is in some doubt; see the notes after the results.", "structure": {"cell": {"a": 5.763, "b": 8.224, "c": 5.644}, "sites": [["Pb", "4a", 0, 0, 0], ["Cd", "4c", 0.0494, 0.25, 0.4902], ["O", "4c", 0.4245, 0.25, 0.6274], ["O", "8d", 0.1881, 0.5698, 0.684]], "relaxed_in": "r²SCAN", "starting_structure": "a calculated one from the Materials Cloud three-dimensional crystals database, as copied in the data set Massive Atomic Diversity"}, "values": {"band_gap_eV": 0.8, "gap_type": "direct", "valence_top_at": "Γ", "conduction_bottom_at": "Γ", "least_direct_gap_eV": 0.8, "band_gap_with_spin_orbit_eV": 0.79, "least_direct_gap_with_spin_orbit_eV": 0.79}, "ground_state": {"method": "r²SCAN", "program": "dft", "energy_above_hull_meV_per_atom": 26, "band_gap_eV": 0.17, "band_gap_with_spin_orbit_eV": 0.18, "magnetic_order": "none"}, "notes_on_the_results": {"notes": ["The coupling changes the ground state's gap, and its direct gaps on average, by so little that the bands are taken not to be inverted by it.", "The remaining notes are on the crystal's structure and ground state.", "The crystal lies 26 meV per atom above another structure of this formula, one built by analogy with a form of CdSnO₃, in space group R-3."]}, "run_times": {"this_property": ["HSE06 single point with band energies, 6 runs (20 atoms): from 30 s (24 k-points, bands at 4 k-points) to 82 s (64 k-points, bands at 4 k-points) on 16 vCPUs (AMD EPYC), summing to 4.5 min.", "HSE06+SOC single point with band energies, 2 runs (20 atoms, 36 k-points): 2.6 min (bands at 1 k-point) and 5.2 min (bands at 5 k-points) on 32 vCPUs (AMD EPYC).", "Together these used 5.4 vCPU-hours."]}}